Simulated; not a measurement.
{"formula": "C4H5AgN4O3", "space_group": "P2_1", "property": "Bader charges", "method": {"name": "r²SCAN+rVV10, with Bader's analysis of the density", "program": "our DFT code", "known_error": "In our tests on over 100 crystals, our DFT code's and VASP's mean charges of an element differed by 0.01 e in the median, and by about 0.3 e at most, in perchlorates, where our DFT code's match a calculation with all the electrons."}, "notes": ["Sites are numbered by element in the order of the structure's list, and are given only where an element's atoms differ by 0.05 e or more.", "A Bader charge is not an oxidation state: in a salt it's usually smaller, and in an alloy it also counts how the atoms share the space.", "Our own script averages the atoms' charges, and gives any maximum of the density on a bond between two like atoms of a non-metal or metalloid to those atoms.", "The remaining notes are on the crystal's structure and ground state.", "r²SCAN+rVV10 puts Cu's and Ag's filled d levels too high, so such a compound's gap is typically 0.6 to 1.1 eV too narrow, and can close."], "values": {"mean_charges_e": {"Ag": 0.64, "C": 0.69, "O": -0.58, "N": -0.76, "H": 0.28}, "charges_of_unlike_sites_e": {"C1": 0.49, "C2": 0.5, "C3": 0.52, "C4": 0.59, "C5": 0.52, "C6": 0.59, "C7": 1.13, "C8": 1.13, "O1": -0.57, "O2": -0.64, "O3": -0.56, "O4": -0.55, "O5": -0.58, "O6": -0.58, "N1": 0.88, "N2": 0.89, "N3": -1.31, "N4": -1.31, "N5": -1.32, "N6": -1.32, "N7": -1.29, "N8": -1.29, "H1": 0.11, "H2": 0.12, "H3": 0.15, "H4": 0.5, "H5": 0.5, "H6": 0.49, "H7": 0.14, "H8": 0.15, "H9": 0.49, "H10": 0.13}, "mean_basin_volumes_Å3": {"Ag": 21.0, "C": 8.3, "O": 15.0, "N": 11.7, "H": 4.4}}, "structure": {"cell": {"a": 3.482, "b": 15.389, "c": 12.691, "beta": 97.88}, "sites": [["Ag", "2a", 0.0377, 0.0009, 0], ["Ag", "2a", 0.4139, 0.8717, 0.4875], ["C", "2a", 0.2164, 0.0206, 0.7675], ["C", "2a", 0.2595, 0.5197, 0.777], ["C", "2a", 0.2855, 0.9912, 0.6694], ["C", "2a", 0.3321, 0.3818, 0.8459], ["C", "2a", 0.3806, 0.4906, 0.6846], ["C", "2a", 0.4151, 0.8887, 0.8402], ["C", "2a", 0.4896, 0.858, 0.7396], ["C", "2a", 0.4639, 0.3514, 0.7517], ["O", "2a", 0.0675, 0.7733, 0.9947], ["O", "2a", 0.0401, 0.2582, 0.4696], ["O", "2a", 0.1269, 0.6657, 0.4147], ["O", "2a", 0.1352, 0.1203, 0.4497], ["O", "2a", 0.1595, 0.154, 0.0811], ["O", "2a", 0.2092, 0.6492, 0.0717], ["N", "2a", 0.0393, 0.6927, 0.995], ["N", "2a", 0.0158, 0.1799, 0.5023], ["N", "2a", 0.23, 0.4636, 0.8574], ["N", "2a", 0.2756, 0.9673, 0.8528], ["N", "2a", 0.3718, 0.2779, 0.2703], ["N", "2a", 0.4317, 0.7685, 0.2567], ["N", "2a", 0.4134, 0.9104, 0.6539], ["N", "2a", 0.4774, 0.4072, 0.6702], ["H", "2a", 0.1088, 0.0853, 0.7789], ["H", "2a", 0.1796, 0.5866, 0.7878], ["H", "2a", 0.2323, 0.0331, 0.6003], ["H", "2a", 0.3232, 0.7464, 0.3224], ["H", "2a", 0.2782, 0.2595, 0.3396], ["H", "2a", 0.299, 0.2409, 0.2043], ["H", "2a", 0.3053, 0.3368, 0.9099], ["H", "2a", 0.3977, 0.5347, 0.6192], ["H", "2a", 0.3991, 0.73, 0.191], ["H", "2a", 0.4656, 0.8462, 0.9084]], "relaxed_in": "r²SCAN+rVV10", "starting_structure": "a measured one from the Crystallography Open Database"}, "ground_state": {"method": "r²SCAN+rVV10", "program": "our DFT code", "energy_above_hull_meV_per_atom": 422, "magnetic_order": "none"}, "run_times": {"this_property": ["Our DFT code, r²SCAN+rVV10 single point with Bader charges (68 atoms, 60 k-points): 69 s on 16 vCPUs (AMD EPYC)."]}}